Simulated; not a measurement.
{"formula": "NiRu3Al4", "space_group": "Pmmm", "property": "surface energy and work function", "of": {"face": "(0 0 1)", "terminations": ["NiAl, with Ru at 1.99 Å beneath it as cut", "Ru, with Al at 0.09 Å beneath it as cut"]}, "method": {"name": "r²SCAN on a slab", "program": "dft", "known_error": "In our r²SCAN tests, work functions were 0.2 eV too low on average and up to 0.7 (37 faces of 16 crystals), and five elements' mean surface energies within 21% of measurement; compounds' are untested."}, "notes": ["The slab has no spin, so any moment that Ni would take up at the face is left out.", "The surface stress is rough: in our test on one face of a metal, it went from 0.8 to 1.9 N/m with the mesh and the thickness.", "The cut breaks 16.1 Al–Al (2.93 Å), 16.1 Ni–Al (2.56 Å), 16.1 Ni–Ru (2.87 Å) and 16.1 Ru–Al (2.49 Å) bonds per nm², for the two new faces together.", "The slab's two sides differ, so its energy and stress are their means, and any pair of numbers is in the order of the terminations.", "The slab is bare and stoichiometric. A learned potential (PET-OMat) chose its cut and starting positions, from which r²SCAN relaxed it, with its middle held. A reconstruction may have been missed, and no other thickness was tried."], "values": {"mean_surface_energy_J_per_m2": 2.49, "work_function_eV": [4.8, 4.8], "mean_tensile_surface_stress_averaged_over_directions_N_per_m": 3.0, "outer_atoms_move_out_from_slab_middle_A": [{"Ni": -0.09, "Al": 0.03}, {"Ru": -0.05}]}, "structure": {"cell": {"a": 3.009, "b": 4.14, "c": 8.295}, "sites": [["Ni", "1a", 0, 0, 0], ["Ru", "1c", 0, 0, 0.5], ["Ru", "2r", 0, 0.5, 0.2397], ["Al", "1f", 0.5, 0.5, 0], ["Al", "1h", 0.5, 0.5, 0.5], ["Al", "2s", 0.5, 0, 0.25]], "relaxed_in": "r²SCAN", "starting_structure": "a calculated one from the Alexandria database", "slab": {"atoms": 16, "thickness_A": 16.6, "surface_cell": {"a": 3.01, "b": 4.14, "gamma": 90.0}}}, "ground_state": {"method": "r²SCAN", "program": "dft", "energy_above_hull_meV_per_atom": 6, "magnetic_order": "none"}, "notes_on_the_results": {"notes": ["Another cut of this face gives 2.44 J/m², as the mean of its two sides."]}, "run_times": {"this_property": ["The learned potential PET-OMat, first guess at the structure, which DFT may not use (8 atoms): 14 s on 4 vCPUs (Intel Xeon).", "The learned potential PET-OMat, screening and relaxations of candidate slabs, 4 runs (at most 112 atoms): from 33 s (1 face) to 2.6 min (12 faces) on 16 vCPUs (AMD EPYC), summing to 4.6 min.", "r²SCAN relaxation in a fixed cell, 5 runs (cell with vacuum, 5 steps): from 22 s (16 atoms, 108 k-points) to 2.1 min (48 atoms, 24 k-points) on 16 vCPUs (Intel Xeon), summing to 4.4 min.", "r²SCAN single point, 9 runs: from 17 s (8 atoms, 2,016 k-points) to 65 s (24 atoms, 108 k-points, cell with vacuum) on 16 vCPUs, summing to 5.5 min.", "Together these used 3.9 vCPU-hours.", "These runs were for 5 cuts of its faces together."]}}